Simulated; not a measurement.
{"formula": "K2HgMnCl6", "space_group": "P-1", "property": "band gap", "method": {"name": "HSE06, without phonons or spin–orbit coupling, but for the values that name the coupling", "program": "dft", "known_error": "We have no test on such magnets, and in our tests on 44 magnetic insulators of 3d metals HSE06 missed the measured gap by 0.7 eV on average."}, "notes": ["Whether the gap is direct is judged in the zone of the magnetic cell, which is twice as large as the crystal's primitive cell and folds its bands.", "That is with the moments along c, and is only an estimate, since a magnet's band edges may be other states in the two methods.", "The remaining notes are on the crystal's structure and ground state.", "r²SCAN+U+rVV10 can choose the wrong magnetic order, or give one to a crystal that really has none."], "values": {"band_gap_eV": 2.37, "gap_type": "direct", "least_direct_gap_eV": 2.37, "band_gap_with_spin_orbit_eV": 2.36, "sizes_of_the_largest_moments_within_atomic_spheres_μB": {"Mn": 4.46}}, "structure": {"cell": {"a": 6.996, "b": 7.189, "c": 7.052, "alpha": 118.73, "beta": 90.27, "gamma": 119.07}, "sites": [["K", "2i", 0.2556, 0.499, 0.7389], ["Hg", "1a", 0, 0, 0], ["Mn", "1f", 0.5, 0, 0.5], ["Cl", "2i", 0.1916, 0.0023, 0.6793], ["Cl", "2i", 0.3037, 0.9654, 0.173], ["Cl", "2i", 0.2767, 0.5185, 0.2841]], "relaxed_in": "r²SCAN+U+rVV10 (U = 1.7 eV on Mn)", "starting_structure": "a calculated one from the Alexandria database"}, "ground_state": {"method": "r²SCAN+U+rVV10", "program": "dft", "energy_above_hull_meV_per_atom": 31, "band_gap_eV": 1.65, "band_gap_with_spin_orbit_eV": 1.64, "magnetic_order": "antiferromagnetic"}, "notes_on_the_results": {"notes": ["The gap with spin–orbit coupling is HSE06's, less the 0.01 eV that the coupling takes from the gap in r²SCAN+U+rVV10 on this structure."]}, "run_times": {"this_property": ["HSE06 single point with band energies (20 atoms, 18 k-points, bands at 2 k-points, spin-polarised): 33 s on 32 vCPUs (Intel Xeon)."]}}